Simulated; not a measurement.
{"formula": "C10H10Cl5FeN2", "space_group": "Ama2", "property": "Bader charges", "method": {"name": "r²SCAN+rVV10, with Bader's analysis of the density", "program": "our DFT code", "known_error": "In our tests on over 100 crystals, our DFT code's and VASP's mean charges of an element differed by 0.01 e in the median, and by about 0.3 e at most, in perchlorates, where our DFT code's match a calculation with all the electrons."}, "notes": ["Sites are numbered by element in the order of the structure's list, and are given only where an element's atoms differ by 0.05 e or more.", "A Bader charge is not an oxidation state: in a salt it's usually smaller, and in an alloy it also counts how the atoms share the space.", "Our own script averages the atoms' charges, and gives any maximum of the density on a bond between two like atoms of a non-metal or metalloid to those atoms.", "The remaining notes are on the crystal's structure and ground state.", "Without a U, the gap in r²SCAN+rVV10 of a compound with moments on an open d shell can be several times too narrow.", "r²SCAN+rVV10 can choose the wrong magnetic order, or give one to a crystal that really has none."], "structure": {"cell": {"a": 16.69, "b": 11.272, "c": 7.288}, "sites": [["N", "4b", 0.25, 0.0817, 0], ["N", "4b", 0.25, 0.3676, 0.1558], ["H", "4b", 0.25, 0.0394, 0.1252], ["H", "4b", 0.25, 0.4098, 0.0305], ["H", "8c", 0.1199, 0.1885, 0.6998], ["H", "8c", 0.12, 0.2678, 0.4616], ["H", "8c", 0.1262, 0.0839, 0.9978], ["H", "8c", 0.1261, 0.3671, 0.1592], ["Fe", "4a", 0, 0, 0.3361], ["C", "4b", 0.25, 0.1977, 0.6701], ["C", "4b", 0.25, 0.2583, 0.4909], ["C", "8c", 0.178, 0.2868, 0.4028], ["C", "8c", 0.178, 0.1675, 0.7569], ["C", "8c", 0.1794, 0.109, 0.9225], ["C", "8c", 0.1794, 0.3417, 0.2342], ["Cl", "4a", 0, 0, 0.6449], ["Cl", "8c", 0.0079, 0.17, 0.1767], ["Cl", "8c", 0.1461, 0.4833, 0.8355]], "relaxed_in": "r²SCAN+rVV10", "starting_structure": "a measured one from the Crystallography Open Database"}, "values": {"mean_charges_e": {"N": -1.37, "H": 0.23, "Fe": 1.59, "C": 0.2, "Cl": -0.65}, "charges_of_unlike_sites_e": {"H1": 0.51, "H2": 0.51, "H3": 0.14, "H4": 0.14, "H5": 0.18, "H6": 0.19, "C1": 0.01, "C2": 0.02, "C3": 0.04, "C4": 0.03, "C5": 0.47, "C6": 0.47, "Cl1": -0.62, "Cl2": -0.61, "Cl3": -0.69}, "mean_basin_volumes_Å3": {"N": 12.9, "H": 4.5, "Fe": 10.4, "C": 10.2, "Cl": 31.7}}, "ground_state": {"method": "r²SCAN+rVV10", "program": "our DFT code", "energy_above_hull_meV_per_atom": 171, "magnetic_order": "antiferromagnetic"}, "run_times": {"this_property": ["Our DFT code, r²SCAN+rVV10 single point with Bader charges (56 atoms, 64 k-points, spin-polarised): 2.0 min on 16 vCPUs (Intel Xeon)."]}}